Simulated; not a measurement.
{"formula": "CaLa2Ag2Al7", "space_group": "R-3m", "property": "Bader charges", "method": {"name": "r²SCAN, with Bader's analysis of the density", "program": "our DFT code", "known_error": "In our tests on over 100 crystals, our DFT code's and VASP's mean charges of an element differed by 0.01 e in the median, and by about 0.3 e at most, in perchlorates, where our DFT code's match a calculation with all the electrons."}, "notes": ["Sites are numbered by element in the order of the structure's list, and are given only where an element's atoms differ by 0.05 e or more.", "A Bader charge is not an oxidation state: in a salt it's usually smaller, and in an alloy it also counts how the atoms share the space.", "Our own script averages the atoms' charges, and gives any maximum of the density on a bond between two like atoms of a non-metal or metalloid to those atoms.", "Electrons between the atoms, as in an electride, count as an atom's unless the density has a maximum there."], "values": {"mean_charges_e": {"Ca": 1.4, "La": 1.1, "Ag": -1.41, "Al": -0.11}, "charges_of_unlike_sites_e": {"Al1": -0.32, "Al2": -0.08}, "mean_basin_volumes_Å3": {"Ca": 14.9, "La": 23.4, "Ag": 26.3, "Al": 19.5}}, "structure": {"cell": {"a": 5.676, "c": 26.967}, "sites": [["Ca", "3a", 0, 0, 0], ["La", "6c", 0, 0, 0.1433], ["Ag", "6c", 0, 0, 0.336], ["Al", "3b", 0, 0, 0.5], ["Al", "18h", 0.1631, 0.8369, 0.2526]], "relaxed_in": "r²SCAN", "starting_structure": "a calculated one from the Open Quantum Materials Database"}, "ground_state": {"method": "r²SCAN", "program": "our DFT code", "energy_above_hull_meV_per_atom": 20, "magnetic_order": "none"}, "run_times": {"this_property": ["Our DFT code, r²SCAN single point with Bader charges (12 atoms, 392 k-points): 29 s on 4 vCPUs (AMD EPYC)."]}}